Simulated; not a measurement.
{"defect": "a dangling bond on Si, backed by two Ge and one O", "passivant": "H", "place": "0.4 Å into the Si₀.₇₅Ge₀.₂₅ from interface 4, the lower (001) face of Si₀.₇₅Ge₀.₂₅ under SiO₂", "stack": "HfO₂/SiO₂ on Si₀.₇₅Ge₀.₂₅(001)", "series": ["one dangling bond's passivants (at H114, a dangling bond on Si, backed by two Ge and one O) in a stack of HfO₂/SiO₂ on Si₀.₇₅Ge₀.₂₅(001), by the passivant", "H on the dangling bonds in a stack of HfO₂/SiO₂ on Si₀.₇₅Ge₀.₂₅(001)", "H, at the dangling bond that H114 leaves in a stack of HfO₂/SiO₂ on Si(001), and in stacks of the same bonding, by the channel's share of Ge"], "model": "The clean cell has 289 atoms and is 10.9 × 10.9 Å in the plane. It repeats 16 Å of Si₀.₇₅Ge₀.₂₅, 6 Å of amorphous SiO₂, 10 Å of amorphous HfO₂ and 6 Å of amorphous SiO₂, with no vacuum. The cell is a periodic stack of 16 Å of Si₀.₇₅Ge₀.₂₅(001), at Si's r²SCAN lattice in the plane, and 10 Å of amorphous HfO₂, of about 9.5 g/cm³, with 6 Å of amorphous SiO₂ between them on each side. The alloy is ordered, and its outermost plane on each face is all Si. The channel's two faces have 24 Si–O and 4 Si–H bonds, and 2 Si–Si between their own atoms. The film has just enough oxygen to close every shell. The learned potentials NEP89 and PET-MAD melted the film and cooled it over about 160 ps, with restraints that kept the faces' chosen bonds, the layers and a small dipole, and kept it from crystallising. It was chosen from several such quenches for a clean gap and a weak field in the channel, in r²SCAN, as HfO₂/SiO₂ on Si(001), whose elements were then changed. r²SCAN made and undid 12 defects in it, to let it settle, and relaxed its atoms and its period. A real interface has many local structures, and this is only one model.", "method": "Plane-wave PAW DFT in our DFT code, with waves that fade out about a cutoff of 510 eV and end at 561, the one k-point (¼, ¼, ¼) and 0.01 eV of Gaussian smearing. The meta-GGA r²SCAN and the screened hybrid HSE06 each relaxed all the atoms, at a fixed lattice. The learned potential PET-MAD, which knows no charge, relaxed 10 starts of the bare defect and 12 with the passivant, and proposed their forms. Rough neutral single points, and then the relaxed states' orbitals, suggested which charges could be stable with the Fermi level between about -1.6 and 2.5 eV on HSE06's scale below. No charge past ±4 was tried, nor past ±2 in a cell that differs from the clean one only by an O atom or an added H. r²SCAN relaxed the likeliest forms, and any that were built by rule, with the charge +1, 0 or −1 when bare and 0 with the passivant. In each charge that the passivated one held, it also relaxed any new form among the lowest two that another learned potential found from those forms and 32 or more distortions. HSE06 relaxed the lowest of them, and further starts. Each charge's lowest state was then solved again with a free spin and a search for lower electronic states. A charge counts only if it stays at the defect, and its periodic images are removed by this study's own solution of Komsa and Pasquarello's model for layered dielectrics. The single points are only of the charges that HSE06 holds. So small a cell can't show a shallow level. A layer's band edges are calculated apart, in the same functional on a k-mesh, and lined up by the potential at its inner atoms. They are the bulk material's, and lack a thin layer's confinement, though a monolayer's are those of the lone sheet. A crystal's have r²SCAN's shift from spin–orbit coupling, which nothing else has, and a glass's lie in the tails of its bands. No energy has vibrations or temperature.", "known_errors": "Against 10 measured activation energies of H₂'s reaction with dangling bonds and of the H's loss, with zero-point terms, HSE06 was 0.35 eV off on average (16% of their size). That missed our marks, but beat predicting no change between like cases. The others' mean misses were: HISS 0.36 eV (17%), r²SCAN 0.39 eV (18%). At the Si and Ge of a channel, its barriers counted from H₂ in the gas were on average 0.33 eV too low (21%), and its energies to free an H atom 0.48 eV too high (18%). Some of the measured barriers count from H₂ dissolved in the oxide, which could move that first error by 0.1 eV (6%) either way. Those are all in Si, SiGe, SiC or SiO₂, and no other material's, passivant's or step's energy was checked. r²SCAN's anharmonic X–H stretches were on average 2.6% from 12 measured ones, some of them on free surfaces. That failed our check, as it did no better between like cases than predicting no change. Against 10 measured levels of dangling bonds at Si and SiC under SiO₂, HSE06 was 0.58 eV off on average (28% of the gap). That failed our check, as it did no better between like cases than predicting no change. On Si its +1/0 levels were on average 0.31 eV too low (28%), and its 0/−1 levels 0.13 eV too high (12%). On SiC those of a C adatom over a second-layer C, which may not be the measured centre, were 2.01 eV too high (62%). Against 46 measured levels of main-group defects in bulk crystals, placed in the middle of such stacks' channels, HSE06 gave a value for 43, and was 0.13 eV off on average (7% of the gap). That missed our marks, but beat predicting no change between like cases. Against 24 measured levels of transition metals placed likewise, HSE06 was 0.18 eV off on average (13% of the gap). That passed our check. Against 9 measured levels in insulators, which are less surely assigned, HSE06 gave a value for 7, and was 0.54 eV off on average (8% of the insulator's calculated gap), mostly too low. That missed our marks, but beat predicting no change between like cases. Against 36 measured valence offsets at insulators, HSE06 was 0.73 eV off on average (36% of their size), mostly too low. That missed our marks, but beat predicting no change between like cases. HSE06's isotropic hyperfine couplings were a median of 22% from 9 measured ones. That missed our marks, but beat predicting no change between like cases. This stack's HSE06 barrier for holes from amorphous HfO₂ into amorphous SiO₂, as a mean over its interfaces, is 0.54 eV (53%) under the median of 2 laboratories' measurements. A 4×4 k-mesh moved r²SCAN's formation energies of seven defects by up to 0.03 eV (about 1%) in a stack on Si that is 12 Å wide, and a Si vacancy's by 0.18 eV (about 5%) in one of 11 Å. The search for forms had one round unless the method says two, and it can miss a lower one, above all in a glass. After one round, a harder search put some charge over 0.1 eV lower in r²SCAN in 18 of 70 random defects, by 0.55 eV on average (19% of those formation energies) and up to 1.3. After two, a third round did so in 8 of 50 others, by 0.47 eV on average (23% of those formation energies) and up to 1.0. A state with fewer than two unpaired electrons had our DFT code's light search for lower electronic states, and its standard one lowered none of 180 such states. In 139 defects, VASP's r²SCAN levels on the same structures differed by 0.02 eV on average (0.8% of the first layer's HSE06 gap). In 73 cases drawn at random, a wider search from another seed found a passivated form over 0.1 eV lower in r²SCAN for 21, by up to 3.44 eV (74% of its binding energy). In 69 cases, VASP's r²SCAN binding energy on the same structures differed by 0.03 eV on average (0.5%).", "notes": ["The passivated site is the clean stack's own, which was built round this H.", "In each charge the search preferred forms in which the passivant stays as a cap on that atom. One with other bonds can be lower.", "The lone interstitial: In HSE06's charge +1 it brings the new bonds Si39–H290 and Si47–H290. In HSE06's charge −1 it brings the new bond Si52–H290.", "Bare: At a level outside the gap of Si₀.₇₅Ge₀.₂₅, one of the two charges would in time give its carrier to those bands. It stays at the defect here, since this thin cell's gap is wider or its own atoms hold it.", "With the passivant: No other charge was run, as no form had an orbital at the defect that could take one in that range. This cell can't show a shallow level.", "With the passivant: The defect may have further levels in its own layer's wider gap, since a charge whose orbital lies in the bands of Si₀.₇₅Ge₀.₂₅ can't be kept on it here."], "conventions": "Edges, levels and orbitals count from each functional's own valence edge of Si₀.₇₅Ge₀.₂₅, where that layer comes nearest to the bare defect, though a lone interstitial inside that layer counts from the edge at its own place. A built-in field makes that edge vary with depth, which moves any energy that changes the charge. A binding energy is what it takes to remove the passivant, and a reaction energy is negative where passivation gives energy off. An energy at an edge or at mid-gap has the Fermi level there in Si₀.₇₅Ge₀.₂₅, and each defect in its lowest held charge. Atoms keep their numbers in the clean stack, added ones follow those, and z runs across the layers. Each near atom is at its periodic image nearest the defect, so a bond may cross the cell's edge. An IAO charge is an atom's charge in our DFT code's intrinsic atomic orbitals.", "band_edges_eV": {"HSE06": {"Si₀.₇₅Ge₀.₂₅": {"valence": 0.0, "conduction": 0.91}, "amorphous HfO₂": {"valence": -3.5, "conduction": 2.05}, "amorphous SiO₂": {"valence": -4.07, "conduction": 3.4}}, "HISS": {"Si₀.₇₅Ge₀.₂₅": {"valence": 0.0, "conduction": 1.17}, "amorphous HfO₂": {"valence": -3.94, "conduction": 2.42}, "amorphous SiO₂": {"valence": -4.61, "conduction": 3.93}}, "TASK": {"Si₀.₇₅Ge₀.₂₅": {"valence": 0.0, "conduction": 0.84}, "amorphous HfO₂": {"valence": -3.25, "conduction": 2.07}, "amorphous SiO₂": {"valence": -3.86, "conduction": 4.64}}, "r²SCAN": {"Si₀.₇₅Ge₀.₂₅": {"valence": 0.0, "conduction": 0.57}, "amorphous HfO₂": {"valence": -2.99, "conduction": 1.46}, "amorphous SiO₂": {"valence": -3.46, "conduction": 2.9}}, "G₀W₀ from HSE06, in the bulk crystal, on HSE06's scale, with no like correction to the defect's levels": {"known_error": "G₀W₀'s edges aren't shown to be better than the hybrids'. It has no vertex terms or vibrations, its gap of Si is 1.41 eV, or 26% over the 1.12 measured at room temperature, and a start from r²SCAN made seven crystals' gaps 6 to 15% narrower.", "Si₀.₇₅Ge₀.₂₅": {"valence": -0.55, "conduction": 0.63}}}, "binding_energy_eV": {"against a free H atom": {"with both in charge 0": {"HSE06": 3.64, "HISS": 3.72, "r²SCAN": 3.66}, "at the valence edge": {"HSE06": 3.64, "HISS": 3.65, "r²SCAN": 3.66}, "at mid-gap": {"HSE06": 3.64, "HISS": 3.72, "r²SCAN": 3.66}, "at the conduction edge": {"HSE06": 3.43, "HISS": 3.58, "r²SCAN": 3.57}}, "against interstitial H, as found at one place 6.6 Å into the Si₀.₇₅Ge₀.₂₅": {"at the valence edge, where HSE06 gives that the charge +1": {"HSE06": 2.45, "r²SCAN": 2.57}, "at mid-gap, where HSE06 gives that the charge +1": {"HSE06": 2.91, "r²SCAN": 2.85}, "at the conduction edge, where HSE06 gives that the charge −1": {"HSE06": 2.32, "r²SCAN": 2.5}}}, "reaction_energy_at_mid-gap_eV": {"exchanging atoms with H₂ molecules": {"HSE06": -1.38, "HISS": -1.45, "r²SCAN": -1.33}}, "effect on the gap of Si₀.₇₅Ge₀.₂₅": {"bare, it has a deep level in the gap; with the passivant, it is neutral across the gap": ["HSE06", "HISS", "r²SCAN"]}, "lowest_held_charges_as_the_Fermi_level_rises_through_that_gap": {"bare": {"HSE06": ["0", "−1"], "HISS": ["+1", "0", "−1"], "TASK": ["0", "−1"], "r²SCAN": ["0", "−1"]}, "passivated": {"HSE06": ["0"], "HISS": ["0"], "r²SCAN": ["0"]}}, "charge_transition_levels_eV": {"bare": {"+1/0": {"HSE06": -0.04, "HISS": 0.07, "TASK": -0.43, "r²SCAN": -0.28}, "0/−1": {"HSE06": 0.7, "HISS": 1.04, "TASK": 0.47, "r²SCAN": 0.48}}, "passivated": "No deep level was found."}, "agreement_of_the_functionals": {"spread_of_the_binding_energy_at_mid-gap": "0.08 eV, or 2% of HSE06's binding energy", "all_give_the_reaction_with_the_elements_one_sign": true, "all_give_one_effect_on_the_gap": true}, "bare_at_mid-gap_in_HSE06": [{"charge": "0", "net_spin_moment_mu_B": 1, "atoms": [{"atom": "Si4", "bonds_angstrom": {"O110": 1.636, "Ge10": 2.368, "Ge15": 2.374}, "bond_angles_degrees": [101.9, 104.2, 111.8], "iao_charge": 0.57, "iao_charge_in_the_clean_stack": 0.73}], "largest_move_of_a_host_atom_angstrom": {"within 5 Å": 0.04, "beyond": 0.01}, "hirshfeld_spins": {"Si4": 0.58}, "hyperfine_couplings_MHz": [{"atom": "Si4", "isotope": "Si-29", "isotropic": -480.3, "principal_values": [-606.5, -418.7, -415.6]}, {"atom": "O110", "isotope": "O-17", "isotropic": -27.8, "principal_values": [-44.9, -19.6, -18.9]}, {"atom": "Si20", "isotope": "Si-29", "isotropic": -24.0, "principal_values": [-33.6, -19.6, -18.8]}, {"atom": "Si19", "isotope": "Si-29", "isotropic": -22.0, "principal_values": [-30.6, -18.3, -17.1]}], "localised_orbitals": [{"eV": -0.48, "spin": "up", "filling": 1.0, "share_on_the_near_atoms": 0.71, "largest_shares": {"Si4": 0.37, "Ge10": 0.09, "Ge15": 0.06}}, {"eV": 1.23, "spin": "down", "filling": 0.0, "share_on_the_near_atoms": 0.68, "largest_shares": {"Si4": 0.37, "Ge10": 0.07, "Ge15": 0.07}}], "included_correction_for_periodic_images_eV": 0.0}], "passivated_in_HSE06": [{"charge": "0", "net_spin_moment_mu_B": 0, "atoms": [{"atom": "Si4", "bonds_angstrom": {"H114": 1.486, "O110": 1.632, "Ge10": 2.356, "Ge15": 2.364}, "bond_angles_degrees": [103.5, 105.2, 109.0, 111.6, 112.3, 114.4], "iao_charge": 0.73, "iao_charge_in_the_clean_stack": 0.73}, {"atom": "H114", "bonds_angstrom": {"Si4": 1.486}, "iao_charge": -0.11, "iao_charge_in_the_clean_stack": -0.11}], "distances_across_the_defect_angstrom": {"Si4–H114": 1.49}, "largest_move_of_a_host_atom_angstrom": {"within 5 Å": 0.0, "beyond": 0.0}, "included_correction_for_periodic_images_eV": 0.0, "near_atoms_angstrom": {"H114": [0.33, 0.29, -0.6], "Si4": [-0.33, -0.29, 0.6], "O110": [-1.45, -1.38, 0.13], "Ge15": [1.19, -1.5, 1.95], "Ge10": [-1.57, 1.26, 1.87], "Si3": [-2.39, -2.62, 0.61], "O115": [2.66, 2.36, -0.63], "O152": [0.74, 3.15, -2.19], "O155": [-2.04, -1.69, -2.88], "Si7": [2.81, -2.7, 0.72], "Si1": [-2.8, 2.95, 0.65], "Si18": [-0.1, 2.58, 3.26], "Ge23": [2.62, -0.06, 3.29], "Si185": [2.35, 2.82, -2.13], "Si19": [-2.88, -0.16, 3.29], "O113": [-2.61, -3.43, -0.79], "Si5": [3.1, 3.01, 0.82], "Si20": [-0.06, -2.88, 3.43], "O199": [2.81, 1.65, -3.15]}}], "hydrogen's_vibrations_in_r²SCAN": {"charge": "0", "stretches_with_only_that_bond's_atoms_moving_per_cm": [{"bond": "Si4–H114", "length_angstrom": 1.487, "with_H": {"harmonic": 2184, "anharmonic_fundamental": 2113}, "with_D": {"harmonic": 1571, "anharmonic_fundamental": 1534}}], "harmonic_modes_of_its_H_with_all_other_atoms_held_per_cm": [637, 737, 2147], "their_zero_point_energy_eV": {"H": 0.218, "D": 0.154}}, "run_times": ["r²SCAN relaxation in our DFT code, 23 runs (288 to 290 atoms): 176 to 582 s each on 16 vCPUs (AMD EPYC, Intel Xeon).", "search of the defect's forms with the learned potential PET-MAD, 4 runs (288 to 290 atoms): 193 to 615 s each on 16 vCPUs (AMD EPYC).", "r²SCAN single point with a search for lower states in our DFT code, 8 runs (288 to 290 atoms): 209 to 1,054 s each on 32 vCPUs (AMD EPYC, Intel Xeon).", "r²SCAN rough single points on the proposed forms in our DFT code, 7 runs (288 to 290 atoms): 117 to 546 s each on 16 vCPUs (AMD EPYC, Intel Xeon).", "r²SCAN relaxation in our DFT code, 8 runs (288 to 290 atoms): 195 to 592 s each on 32 vCPUs (AMD EPYC).", "HSE06 relaxation in our DFT code, 2 runs (289 atoms): 642 to 740 s each on 32 vCPUs (AMD EPYC, Intel Xeon).", "HSE06 single point with a search for lower states in our DFT code, 6 runs (288 to 290 atoms): 76 to 87 s each on one H200.", "HSE06 relaxation in our DFT code, 6 runs (288 to 290 atoms): 25 to 43 s each on one H200.", "HISS single point with a search for lower states in our DFT code, 3 runs (288 atoms): 98 to 116 s each on one H200.", "HISS single point with a search for lower states in our DFT code (289 atoms): 105 s on one H100.", "TASK single point with a search for lower states in our DFT code, 4 runs (288 to 289 atoms): 211 to 557 s each on 32 vCPUs (AMD EPYC).", "relaxations with a learned potential, and not DFT, 7 runs (289 to 290 atoms): 5 to 12 s each on one shared H100.", "HSE06 single point with a search for lower states in our DFT code (289 atoms): 1,651 s on 60 vCPUs (AMD EPYC).", "HISS single point with a search for lower states in our DFT code (289 atoms): 1,837 s on 60 vCPUs (Intel Xeon).", "r²SCAN displacements of hydrogen in our DFT code (289 atoms): 1,443 s on 16 vCPUs (Intel Xeon 6975P-C).", "HSE06 relaxation in our DFT code, 2 runs (290 atoms): 40 to 46 s each on one H100.", "HSE06 single point with a search for lower states in our DFT code (290 atoms): 86 s on one H100."]}